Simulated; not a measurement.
{"formula": "SrZn2As2", "space_group": "P-3m1", "property": "lattice thermal conductivity", "of": {"temperature_K": 300}, "method": {"name": "the phonons' Boltzmann equation with three-phonon, four-phonon and isotope scattering, and wave-like tunnelling between branches, on forces from r²SCAN", "program": "The DFT code, phono3py 4.13 and FourPhonon 1.3, with our own scripts for the force constants", "known_error": "In our test of r²SCAN near 300 K on 44 crystals that are bonded in three dimensions, it lay typically 13% above single crystals' measured values and 50% above polycrystals', and one in ten was off by a factor of 2."}, "notes": ["The crystal is taken as perfectly ordered, and any mixing of its elements on one kind of site, as in a solid solution, would usually lower the conductivity, and greatly if their masses differ widely.", "The conductivity is a mean over directions, for the perfect lattice as it is at 0 K, whether or not that survives to this temperature.", "The force constants were fitted to the forces in 114 randomly displaced supercells, with Born charges found by perturbation theory with r²SCAN.", "The strongest bonds set the cubic forces' share, which says little of a loosely held atom.", "The carriers' medians are weighted by the heat that each mode carries, and that of the free path needn't be the product of the other two. These medians follow whichever modes still carry the heat, so more scattering can raise them.", "Branches are counted from the lowest at each wavevector.", "The phonons' mesh has 2,601 wavevectors, and a listed mode's share of the heat is that of all its equivalent wavevectors together. The modes nearest Γ also stand for the longer waves that the mesh misses, so their shares, and those of the lowest frequencies, depend on the mesh.", "Tunnelling between branches is in the conductivity, and is left out of the shares of the heat and of the medians.", "The grains' walls are taken to scatter every phonon. The values by axis within one grain have the bulk crystal's tunnelling.", "Wavevectors q are in the reciprocal axes of the conventional cell."], "caution": "Some of these results are doubtful; see the notes after them.", "values": {"conductivity_W_per_m_K": 5.0, "conductivity_by_axis_W_per_m_K": {"a": 5.9, "b": 5.9, "c": 3.3}, "isotopically_pure_conductivity_W_per_m_K": 5.1, "conductivity_in_100_nm_grains_W_per_m_K": 3.3, "conductivity_by_axis_within_one_100_nm_grain_W_per_m_K": {"a": 4.0, "b": 4.0, "c": 2.0}, "frequency_below_which_heat_is_carried_in_100_nm_grains_cm-1": {"50%": 62, "90%": 135}, "percent_of_heat_by_the_lowest_three_branches_in_100_nm_grains": 71, "lattice_thermal_diffusivity_mm2_per_s": 2.8, "isochoric_heat_capacity_MJ_per_m3_K": 1.78, "heat_carriers": {"median_free_path_nm": 47, "median_speed_km_per_s": 2.3, "median_lifetime_ps": 18, "percent_of_heat_capacity_that_carries_half_the_heat": 1.4}, "frequency_below_which_heat_is_carried_cm-1": {"50%": 51, "90%": 120}, "percent_of_heat_by_frequency_cm-1": {"0 to 20": 8, "20 to 40": 27, "40 to 60": 28, "60 to 80": 16, "80 to 100": 9, "100 to 120": 2, "120 to 140": 5, "140 to 160": 3, "over 160": 2}, "percent_of_heat_by_branch": {"1": 31, "2": 25, "3": 24, "4": 4, "5": 5, "6": 0, "7 to 15": 11}, "modes_that_carry_the_most_heat": [{"branch": 3, "at": "q = (1/17, 0, 0)", "equivalent_wavevectors": 6, "frequency_cm-1": 25, "speed_km_per_s": 4.8, "lifetime_ps": 51, "percent_of_heat": 3.6}, {"branch": 1, "at": "q = (1/17, 0, 0)", "equivalent_wavevectors": 6, "frequency_cm-1": 13, "speed_km_per_s": 2.5, "lifetime_ps": 130, "percent_of_heat": 2.5}, {"branch": 2, "at": "q = (1/17, 0, 0)", "equivalent_wavevectors": 6, "frequency_cm-1": 16, "speed_km_per_s": 2.9, "lifetime_ps": 78, "percent_of_heat": 2.1}, {"branch": 3, "at": "q = (0, 1/17, 1/9)", "equivalent_wavevectors": 6, "frequency_cm-1": 30, "speed_km_per_s": 4.0, "lifetime_ps": 46, "percent_of_heat": 2.0}, {"branch": 3, "at": "q = (1/17, 1/17, 1/9)", "equivalent_wavevectors": 12, "frequency_cm-1": 47, "speed_km_per_s": 4.4, "lifetime_ps": 20, "percent_of_heat": 1.8}, {"branch": 3, "at": "q = (0, 0, 1/9)", "equivalent_wavevectors": 2, "frequency_cm-1": 22, "speed_km_per_s": 4.3, "lifetime_ps": 78, "percent_of_heat": 1.6}, {"branch": 1, "at": "q = (1/17, 0, 1/9)", "equivalent_wavevectors": 6, "frequency_cm-1": 17, "speed_km_per_s": 2.4, "lifetime_ps": 96, "percent_of_heat": 1.5}, {"branch": 3, "at": "q = (1/17, 0, 1/9)", "equivalent_wavevectors": 6, "frequency_cm-1": 33, "speed_km_per_s": 4.5, "lifetime_ps": 28, "percent_of_heat": 1.5}], "heat_capacity_weighted_anharmonic_linewidth_percent_of_frequency": 2.1, "cubic_forces_at_classical_thermal_displacements_percent_of_harmonic": 23, "four_phonon_percent_of_heat_carrying_phonons_scattering": 7, "tunnelling_percent_of_conductivity": 2}, "structure": {"cell": {"a": 4.214, "c": 7.271}, "sites": [["Sr", "1a", 0, 0, 0], ["Zn", "2d", "1/3", "2/3", 0.3713], ["As", "2d", "1/3", "2/3", 0.7278]], "relaxed_in": "r²SCAN", "starting_structure": "a calculated one from the Materials Project"}, "ground_state": {"method": "r²SCAN", "program": "dft", "energy_above_hull_meV_per_atom": 0, "magnetic_order": "none"}, "notes_on_the_results": {"notes": ["The conductivity would be 9% higher without four-phonon scattering, and 1% lower in the relaxation-time approximation.", "Our own correction for the longest sound waves, which phono3py's mesh samples poorly, gives 9% of the conductivity.", "Tunnelling isn't calculated again for the mean values without four-phonon scattering, with one isotope of each element and in grains, but is held at 0.12 W/(m K).", "By the fitted force constants, the lowest optical mode at Γ is 65 cm⁻¹, moving the atoms mostly perpendicular to c, with 52% of its kinetic energy on Zn and 48% on As; and the lowest mode of the waves that double the cell, at A, is 33 cm⁻¹, moving the atoms mostly perpendicular to c, with 44% of its kinetic energy on As, 32% on Zn and 24% on Sr. Under 40 cm⁻¹ the fit can be off by tens of cm⁻¹, and can hide a weak instability.", "A separate calculation of its harmonic spectrum, by frozen waves, found no imaginary mode at its own wavevectors.", "The remaining notes are on the crystal's structure and ground state.", "Learned potentials relaxed some other structures of this formula and put them higher, and DFT didn't calculate them, so one may still be lower.", "At its size, the gap in r²SCAN is typically 20 to 40% too narrow, by our tests, and can be under half the real one."]}, "run_times": {"this_property": ["Drawing of randomly displaced supercells: 1 s on 4 vCPUs (Intel Xeon).", "r²SCAN single point, 112 runs: from 9 s (20 atoms, 2×2×2 k-mesh) to 34 s (30 atoms, 12 k-points) on 4 vCPUs (AMD EPYC), summing to 37 min.", "r²SCAN single point, 6 runs (30 atoms): from 11 s (18 k-points) to 16 s (3×3×3 k-mesh) on 16 vCPUs (AMD EPYC), summing to 85 s.", "r²SCAN DFPT permittivity and Born charges with their ground state (5 atoms, 375 k-points, further k-points of its own for the field's response): 34 s on 16 vCPUs (AMD EPYC).", "phono3py and FourPhonon, phonon Boltzmann transport with three-phonon scattering and randomly sampled four-phonon processes, after a fit of force constants to given forces (5 atoms, 2,601 three-phonon q-points): 2.9 min on 16 vCPUs (AMD EPYC).", "Together these used 3.8 vCPU-hours."]}}